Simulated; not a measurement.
{"formula": "HfPd4Zn3", "space_group": "Pmma", "property": "Bader charges", "method": {"name": "r²SCAN, with Bader's analysis of the density", "program": "our DFT code", "known_error": "In our tests on over 100 crystals, our DFT code's and VASP's mean charges of an element differed by 0.01 e in the median, and by about 0.3 e at most, in perchlorates, where our DFT code's match a calculation with all the electrons."}, "notes": ["Sites are numbered by element in the order of the structure's list, and are given only where an element's atoms differ by 0.05 e or more.", "A Bader charge is not an oxidation state: in a salt it's usually smaller, and in an alloy it also counts how the atoms share the space.", "Our own script averages the atoms' charges, and gives any maximum of the density on a bond between two like atoms of a non-metal or metalloid to those atoms.", "Electrons between the atoms, as in an electride, count as an atom's unless the density has a maximum there.", "The values leave out spin–orbit coupling."], "values": {"mean_charges_e": {"Hf": 1.76, "Pd": -0.71, "Zn": 0.36}, "charges_of_unlike_sites_e": {"Zn1": 0.27, "Zn2": 0.33, "Zn3": 0.48}, "mean_basin_volumes_Å3": {"Hf": 12.6, "Pd": 17.8, "Zn": 12.1}}, "structure": {"cell": {"a": 9.007, "b": 5.808, "c": 4.582}, "sites": [["Hf", "2a", 0, 0, 0], ["Pd", "4h", 0, 0.2586, 0.5], ["Pd", "4k", 0.25, 0.2604, 0.084], ["Zn", "2b", 0, 0.5, 0], ["Zn", "2e", 0.25, 0, 0.5675], ["Zn", "2f", 0.25, 0.5, 0.5825]], "relaxed_in": "r²SCAN", "starting_structure": "a calculated one from the Alexandria database"}, "ground_state": {"method": "r²SCAN", "program": "our DFT code", "energy_above_hull_meV_per_atom": 20, "magnetic_order": "none"}, "run_times": {"this_property": ["Our DFT code, r²SCAN single point with Bader charges (16 atoms, 378 k-points): 44 s on 16 vCPUs (Intel Xeon)."]}}